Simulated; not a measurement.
{"formula": "CeRu4P12", "space_group": "Im-3", "property": "the gap in a hybrid made for molecules, with unscreened exchange at long range", "method": {"name": "a long-range corrected hybrid, starting from the crystal as relaxed in r²SCAN", "program": "dft", "settings": {"hybrid": "CAM-B3LYP"}, "run_in": "CAM-B3LYP", "as_run": ["The DFT code calculated the crystal as relaxed in r²SCAN, with no atom moved and in its magnetic order, in CAM-B3LYP, which has 19% exact exchange at short range and 65% at long range, with parameters fitted to molecules."], "in_general": "CAM-B3LYP (Yanai et al., 2004) and LC-ωPBE (Vydrov and Scuseria, 2006) lack a crystal's screening. Spin–orbit coupling and zero-point motion are left out. Allowing for those, in our tests CAM-B3LYP's gaps were 1 to 3 eV too wide in semiconductors and main-group oxides, and LC-ωPBE's 4 to 5, reaching 5 and 7 with partly filled d shells. CAM-B3LYP was within about 1 eV in alkali halides and alkaline-earth fluorides. The DFT code gives the levels and the moments. Our own scripts find the band edges, taking levels between the k-mesh's points from a like hybrid of shorter range."}, "notes": ["The DFT code calculated the crystal as relaxed in r²SCAN, with no atom moved and in its magnetic order, in CAM-B3LYP, which has 19% exact exchange at short range and 65% at long range, with parameters fitted to molecules."], "structure": {"cell": {"a": 8.065}, "sites": [["Ce", "2a", 0, 0, 0], ["Ru", "8c", 0.25, 0.25, 0.25], ["P", "24g", 0, 0.1436, 0.3567]], "relaxed_in": "r²SCAN", "starting_structure": "a calculated one from the Materials Project"}, "values": {"band_gap_by_CAM-B3LYP_in_eV": 2.03}, "notes_on_the_results": {"notes": ["Band gap (CAM-B3LYP): 2.03 eV, indirect. The least direct gap is 2.14 eV. That is in the zone of the magnetic cell, which is twice as large as the crystal's primitive cell and folds its bands. r²SCAN's own gap is 0.41 eV, and its least direct gap is 0.51 eV.", "Moments in CAM-B3LYP: Ce 0.95 (0.69 before) μB, with a net moment of 0.00 μB per formula unit."]}, "run_times": {"this_calculation": ["CAM-B3LYP single point (34 atoms, 3×3×3 k-mesh, spin-polarised): 5.9 min on 16 vCPUs (AMD EPYC).", "The DFT code, double-range-separated hybrid single point with band energies (34 atoms, 3×3×3 k-mesh, bands at 4 k-points, spin-polarised): 7.2 min on 32 vCPUs (AMD EPYC).", "Together these used 5.4 vCPU-hours."]}}